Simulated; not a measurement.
{"material": "amorphous SiO₂/largely crystalline HfO₂ with an oxide layer of 75% Te and 25% La", "family": "dipole layers between amorphous silica and largely crystalline hafnia", "design": {"dopant": "Te", "codopant": "La", "share": 25}, "added_cations_1e14_per_cm2": {"La": 1.81, "Te": 5.44}, "method": "Learned potentials made this structure. NEP89 quenched the two films, and PET-MAD relaxed them, and then, with every mass set to 25 u, melted the middle of the stack at 5000 K, held it at 3200 K for 4.5 ps, cooled it to 1400 K in 9 ps and then to 100 K, and relaxed it. r²SCAN at 500 eV (PAW, Γ point, dipole correction) then relaxed it for up to 12 steps, towards 0.12 eV/Å. Atoms tagged 0 stayed where the potentials put them, and those tagged 2 moved as one body. The undoped stacks' and crystalline oxides' values were calculated beforehand in the DFT code, with the same PAW files. A threshold shift is the vacuum step of a blank, which is the same stack with a layer of HfO₂, less this stack's.", "check_against_measurements": "This method missed its check: for six elements, differences between mean shifts were 0.32 V off, where 0.25 was allowed and predicting no change gives 0.44. That supports a large change's direction, and not its size. The other quantities are unchecked. No measured shift was compared for Te.", "limits": "There is no silicon channel, gate metal or fixed charge, and the layer was put at the interface by hand. The potentials have no explicit long-range electrostatics. PET-MAD's energies favour large dipoles more than r²SCAN's do, so it probably exaggerates differences between layers. The slab's free faces can set its gap. The melt's height is fixed by an assumed volume for each oxide, which the added thickness mostly repeats.", "note": "This is one small glass. Its step scatters from glass to glass by 0.6 to 1.2 V, depending on the layer, so only the mean of many is a prediction. A state's shares are as the DFT code divides it among the atoms, and another division would give other shares.", "zero_of_the_shifts": "The blank only adds HfO₂ to HfO₂, which should shift nothing, yet its vacuum step lies 0.26 ± 0.05 V from that of the stack with no layer, for an unknown cause. So the zero of these shifts is unsure by about that much, and those from the blank were mostly more negative than the measured ones.", "threshold_shift_of_all_cells_V": {"mean": -0.716, "standard_error": 0.081, "cells": 128, "mean_from_the_stack_with_no_layer": -0.451}, "r2SCAN": {"vacuum_step_hafnia_less_silica_eV": -0.347, "slab_gap_eV": 2.743, "highest_filled_state_shares": {"O": 0.72, "Si": 0.0, "Hf": 0.02, "Te": 0.22, "La": 0.04}, "lowest_empty_state_shares": {"O": 0.44, "Si": 0.01, "Hf": 0.01, "Te": 0.5, "La": 0.03}, "threshold_shift_V": -1.444, "largest_force_left_eV_per_angstrom": 0.13, "dopants": {"La": {"effective_coordination_number": 5.99, "oxygen_bond_angstrom": 2.457, "share_of_its_oxygens_on_Si": 0.0, "share_of_its_oxygens_on_Hf": 0.64}, "Te": {"effective_coordination_number": 3.1, "oxygen_bond_angstrom": 1.912, "share_of_its_oxygens_on_Si": 0.22, "share_of_its_oxygens_on_Hf": 0.39}}, "Si_O_Si_bridges": 46, "oxygens_on_one_Si": 4, "O_O_bonds": 0}, "structure_from_the_learned_potentials": {"cell_angstrom": [10.5, 10.5, 30.0], "elements": "O O Si O Si O Si O O O O Si O Si O O Si O O O O O O Si O O O O Si O O O Si Si Si O O Si O O Si O Si O O Si Si O O Si O Si Si O Si Si O O O O O O O O O O O Si O O Si Si Hf O O Hf O Hf Hf O O O O O O Hf O Hf O O O O O Hf Hf O Hf Hf O O Hf Hf O O Hf Hf Hf O O Hf O Hf O O O O O O Hf Hf O O O Hf O Hf O O O O O O O O O O O O Hf O O O Hf Hf Te La O O Te O O Te O O Te Te O O Te O La O O O O O O", "tags": "11100011000100101010111111001111011110100100110001010000101110011011010122222211221222221121222212211121121121211122221212121121112111112112112111111111111111111111111", "positions_angstrom": [[7.497, 2.871, 10.455], [3.459, 5.427, 9.96], [0.516, 6.185, 10.898], [10.055, 2.446, 9.027], [4.059, 4.326, 6.077], [10.076, 6.903, 7.869], [3.285, 6.162, 11.371], [8.363, 1.256, 12.669], [9.13, 8.247, 5.99], [6.52, 6.773, 7.832], [8.006, 0.011, 5.922], [4.273, 8.756, 10.541], [5.602, 4.932, 6.011], [1.937, 6.441, 5.769], [1.078, 7.283, 9.826], [5.473, 0.71, 6.66], [6.216, 5.636, 11.998], [7.048, 4.171, 8.064], [7.123, 6.949, 12.213], [9.766, 10.467, 7.775], [8.835, 0.566, 10.279], [5.551, 8.008, 9.939], [3.672, 9.653, 9.34], [3.058, 0.65, 9.463], [4.96, 3.365, 9.406], [9.741, 6.817, 11.662], [3.003, 5.303, 5.231], [2.064, 6.485, 7.394], [9.151, 10.353, 13.042], [4.551, 7.131, 17.913], [2.142, 3.257, 9.457], [4.617, 5.863, 12.243], [3.913, 1.186, 6.504], [8.368, 7.69, 11.484], [6.514, 3.84, 9.567], [4.512, 9.668, 11.87], [1.773, 5.826, 11.917], [9.46, 9.825, 6.285], [6.487, 5.183, 10.473], [7.665, 1.368, 8.117], [1.809, 9.397, 6.026], [8.082, 7.851, 9.88], [6.841, 5.403, 7.008], [6.835, 9.361, 8.036], [8.495, 9.089, 12.273], [0.581, 3.268, 9.977], [6.793, 7.977, 8.891], [0.389, 10.054, 5.501], [3.007, 0.001, 5.794], [4.895, 0.732, 11.75], [3.948, 2.685, 5.785], [3.519, 4.082, 9.094], [1.074, 7.456, 8.23], [0.328, 6.162, 5.464], [9.141, 1.09, 8.791], [9.542, 6.713, 6.342], [2.297, 1.311, 12.804], [3.537, 4.511, 7.558], [3.948, 1.397, 10.621], [3.303, 6.767, 15.424], [0.094, 4.799, 10.157], [3.166, 1.264, 7.949], [1.465, 8.93, 7.589], [0.495, 2.519, 11.426], [3.221, 7.736, 11.139], [2.218, 7.992, 5.264], [0.162, 10.493, 12.451], [7.779, 1.436, 11.164], [8.254, 5.712, 6.229], [1.609, 0.518, 10.231], [6.946, 0.243, 7.166], [1.121, 1.049, 11.711], [9.815, 8.852, 24.332], [2.812, 2.355, 22.763], [8.06, 4.759, 24.758], [8.064, 0.945, 23.243], [9.81, 2.357, 22.76], [4.562, 0.945, 23.246], [4.341, 5.146, 19.12], [6.269, 1.318, 19.168], [2.812, 7.603, 22.746], [1.063, 9.997, 24.764], [8.081, 1.222, 21.064], [8.066, 10.001, 24.764], [9.814, 5.076, 22.944], [6.314, 8.854, 24.336], [6.312, 10.33, 22.954], [1.065, 6.19, 23.226], [2.941, 1.982, 15.468], [1.039, 3.74, 20.952], [4.56, 10.0, 24.769], [8.861, 7.729, 16.216], [9.818, 7.603, 22.744], [2.814, 3.608, 24.344], [6.313, 3.612, 24.339], [8.061, 2.315, 24.715], [2.743, 2.606, 20.656], [9.812, 3.609, 24.342], [9.815, 10.33, 22.948], [9.821, 6.475, 19.206], [4.608, 0.022, 19.535], [8.114, 5.201, 19.295], [4.565, 2.313, 24.72], [6.234, 4.27, 19.11], [6.362, 7.835, 20.57], [1.063, 0.944, 23.242], [9.785, 2.597, 20.647], [1.118, 0.246, 17.339], [1.063, 7.554, 24.702], [9.803, 7.864, 20.624], [1.064, 4.753, 24.76], [0.948, 5.211, 19.478], [8.058, 3.743, 20.795], [1.123, 8.936, 20.768], [6.313, 5.076, 22.938], [8.066, 7.561, 24.697], [6.308, 2.356, 22.759], [2.815, 5.073, 22.946], [2.855, 7.806, 20.65], [8.064, 6.194, 23.224], [1.041, 6.458, 21.148], [4.565, 4.757, 24.76], [8.044, 6.458, 21.105], [2.813, 8.852, 24.334], [1.052, 1.183, 21.072], [8.059, 0.001, 19.357], [1.059, 2.31, 24.716], [4.566, 9.02, 20.895], [8.315, 5.11, 17.164], [6.258, 9.331, 19.022], [6.315, 7.606, 22.745], [2.852, 1.218, 19.163], [9.89, 3.897, 19.03], [10.134, 3.351, 15.829], [2.946, 9.177, 18.949], [4.363, 4.61, 17.033], [4.567, 7.56, 24.697], [2.583, 3.896, 18.932], [6.268, 2.746, 20.601], [2.813, 10.328, 22.95], [2.588, 6.443, 19.173], [4.557, 1.24, 21.135], [4.564, 6.192, 23.225], [1.028, 10.43, 19.354], [9.844, 5.204, 16.078], [6.553, 7.99, 16.895], [6.354, 6.262, 15.183], [6.728, 4.472, 13.042], [6.294, 4.463, 14.933], [4.818, 1.311, 13.293], [8.092, 10.183, 17.194], [3.119, 8.132, 17.158], [4.364, 9.366, 16.472], [9.846, 1.255, 19.118], [3.281, 0.62, 14.307], [3.12, 4.924, 15.655], [0.89, 5.35, 17.223], [4.634, 6.453, 20.875], [9.65, 9.417, 16.414], [4.427, 3.75, 20.709], [1.211, 2.441, 17.232], [8.068, 9.026, 20.791], [6.889, 6.821, 18.899], [6.363, 0.708, 11.154], [9.828, 9.23, 18.978], [4.439, 4.286, 14.391], [9.109, 10.157, 14.631]]}, "structure_after_r2SCAN": {"cell_angstrom": [10.5, 10.5, 30.0], "elements": "O O Si O Si O Si O O O O Si O Si O O Si O O O O O O Si O O O O Si O O O Si Si Si O O Si O O Si O Si O O Si Si O O Si O Si Si O Si Si O O O O O O O O O O O Si O O Si Si Hf O O Hf O Hf Hf O O O O O O Hf O Hf O O O O O Hf Hf O Hf Hf O O Hf Hf O O Hf Hf Hf O O Hf O Hf O O O O O O Hf Hf O O O Hf O Hf O O O O O O O O O O O O Hf O O O Hf Hf Te La O O Te O O Te O O Te Te O O Te O La O O O O O O", "tags": "11100011000100101010111111001111011110100100110001010000101110011011010122222211221222221121222212211121121121211122221212121121112111112112112111111111111111111111111", "positions_angstrom": [[7.505, 2.87, 10.434], [3.475, 5.431, 9.951], [0.515, 6.191, 10.888], [10.055, 2.446, 9.027], [4.059, 4.326, 6.077], [10.076, 6.903, 7.869], [3.284, 6.185, 11.354], [8.496, 1.276, 12.654], [9.13, 8.247, 5.99], [6.52, 6.773, 7.832], [8.006, 0.011, 5.922], [4.276, 8.735, 10.5], [5.602, 4.932, 6.011], [1.937, 6.441, 5.769], [1.061, 7.294, 9.817], [5.473, 0.71, 6.66], [6.204, 5.61, 12.004], [7.048, 4.171, 8.064], [7.161, 6.886, 12.243], [9.766, 10.467, 7.775], [8.774, 0.556, 10.258], [5.536, 7.964, 9.905], [3.71, 9.662, 9.307], [3.108, 0.657, 9.467], [4.957, 3.344, 9.397], [9.753, 6.828, 11.661], [3.003, 5.303, 5.231], [2.064, 6.485, 7.394], [9.252, 10.343, 12.953], [4.265, 6.938, 17.412], [2.141, 3.275, 9.444], [4.626, 5.957, 12.212], [3.913, 1.186, 6.504], [8.364, 7.678, 11.506], [6.509, 3.841, 9.571], [4.57, 9.594, 11.837], [1.775, 5.82, 11.893], [9.46, 9.825, 6.285], [6.47, 5.188, 10.459], [7.665, 1.368, 8.117], [1.809, 9.397, 6.026], [8.068, 7.857, 9.899], [6.841, 5.403, 7.008], [6.835, 9.361, 8.036], [8.475, 9.083, 12.295], [0.579, 3.288, 9.958], [6.793, 7.977, 8.891], [0.389, 10.054, 5.501], [3.007, 0.001, 5.794], [4.872, 0.674, 11.853], [3.948, 2.685, 5.785], [3.525, 4.084, 9.099], [1.074, 7.456, 8.23], [0.328, 6.162, 5.464], [9.141, 1.09, 8.791], [9.542, 6.713, 6.342], [2.24, 1.355, 12.759], [3.537, 4.511, 7.558], [3.982, 1.352, 10.668], [2.86, 6.445, 14.963], [0.088, 4.819, 10.125], [3.166, 1.264, 7.949], [1.465, 8.93, 7.589], [0.475, 2.536, 11.394], [3.173, 7.748, 11.061], [2.218, 7.992, 5.264], [0.197, 10.408, 12.223], [7.796, 1.466, 11.202], [8.254, 5.712, 6.229], [1.634, 0.57, 10.151], [6.946, 0.243, 7.166], [1.123, 1.067, 11.628], [9.5, 8.686, 23.822], [2.496, 2.189, 22.253], [7.745, 4.593, 24.248], [7.749, 0.779, 22.733], [9.494, 2.191, 22.25], [4.247, 0.779, 22.736], [4.017, 4.96, 18.6], [5.955, 1.169, 18.651], [2.497, 7.436, 22.236], [0.748, 9.831, 24.254], [7.768, 1.07, 20.552], [7.751, 9.835, 24.254], [9.498, 4.909, 22.434], [5.999, 8.688, 23.826], [5.997, 10.163, 22.444], [0.75, 6.024, 22.716], [2.722, 1.783, 15.447], [0.712, 3.58, 20.435], [4.245, 9.834, 24.259], [8.424, 7.663, 15.381], [9.503, 7.437, 22.234], [2.499, 3.442, 23.834], [5.998, 3.445, 23.83], [7.746, 2.149, 24.205], [2.42, 2.444, 20.142], [9.496, 3.443, 23.832], [9.5, 10.163, 22.438], [9.511, 6.324, 18.68], [4.292, -0.134, 19.022], [7.798, 5.052, 18.763], [4.249, 2.147, 24.21], [5.917, 4.119, 18.574], [6.049, 7.673, 20.052], [0.748, 0.778, 22.732], [9.456, 2.444, 20.156], [0.633, -0.0, 16.842], [0.748, 7.388, 24.192], [9.487, 7.677, 20.148], [0.748, 4.587, 24.25], [0.634, 5.05, 18.952], [7.737, 3.593, 20.262], [0.851, 8.769, 20.315], [5.998, 4.91, 22.428], [7.751, 7.394, 24.187], [5.993, 2.19, 22.249], [2.5, 4.907, 22.436], [2.548, 7.63, 20.142], [7.749, 6.028, 22.714], [0.733, 6.285, 20.623], [4.25, 4.591, 24.25], [7.734, 6.288, 20.583], [2.498, 8.685, 23.824], [0.731, 1.025, 20.579], [7.75, -0.185, 18.877], [0.744, 2.144, 24.207], [4.247, 8.861, 20.373], [8.019, 4.963, 16.621], [5.95, 9.187, 18.514], [6.0, 7.44, 22.235], [2.502, 1.023, 18.669], [9.574, 3.724, 18.5], [9.727, 3.237, 15.216], [2.625, 8.989, 18.422], [4.039, 4.372, 16.517], [4.252, 7.394, 24.187], [2.256, 3.739, 18.426], [5.951, 2.585, 20.087], [2.498, 10.162, 22.44], [2.253, 6.308, 18.61], [4.244, 1.086, 20.612], [4.248, 6.026, 22.715], [0.74, 10.249, 18.918], [9.52, 5.082, 15.506], [6.278, 7.886, 16.37], [5.873, 6.026, 14.952], [6.601, 4.352, 12.979], [5.883, 4.224, 14.8], [4.682, 1.082, 13.438], [7.975, 9.919, 16.766], [2.807, 7.882, 16.687], [4.031, 9.154, 15.972], [9.56, 1.115, 18.618], [3.022, 0.438, 14.268], [2.752, 4.606, 15.152], [0.526, 5.133, 16.696], [4.311, 6.283, 20.336], [9.535, 9.036, 16.092], [4.11, 3.587, 20.187], [0.558, 2.257, 16.797], [7.727, 8.857, 20.32], [6.623, 6.696, 18.372], [6.369, 0.796, 11.367], [9.529, 9.074, 18.628], [4.135, 4.025, 13.949], [9.481, 10.222, 14.531]]}, "run_times": ["melt and quench of 2 cells with the learned potential PET-MAD, 64 runs (167 atoms): 2,096 to 5,328 s each on 4 vCPUs (AMD EPYC, Intel Xeon).", "r²SCAN relaxation, 128 runs (167 atoms): 142 to 1,165 s each on 16 vCPUs (AMD EPYC, Intel Xeon).", "HSE06 single point, 4 runs (167 atoms): 651 to 1,505 s each on 16 vCPUs (AMD EPYC, Intel Xeon)."]}